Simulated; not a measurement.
{"formula": "PdPt7Bi2As2", "space_group": "I4/mmm", "property": "electric field gradients and quadrupole couplings", "method": {"name": "r²SCAN", "program": "dft", "known_error": "In our tests on 74 crystals, 83 quadrupole couplings of various elements lay typically 10% from the measured ones, and within 25% four times in five, though small ones can be far off."}, "notes": ["The gradients are for atoms at rest. Vzz is the tensor's principal value of largest size. A coupling is the size of eQVzz/h, for the isotope's tabulated quadrupole moment Q (Stone, IAEA, INDC(NDS)-0833, 2021, and for Bi arXiv:2503.19488). A site's number counts its element's sites in the structure's order. The gradients are calculated with harder PAW data than usual, which can change the gradients at elements other than Bi by about a tenth.", "Spin–orbit coupling is left out, which can move the gradients at and beside Pt and Bi. In our tests it moved some heavy elements' by next to nothing, and Bi's in Bi₂Se₃ by over half."], "caution": "Some of these results are doubtful; see the notes after them.", "values": {"sites": {"Pd": {"Vzz_1e21_V_per_m2": null}, "Pt1": {"Vzz_1e21_V_per_m2": null}, "Pt2": {"Vzz_1e21_V_per_m2": null}, "Pt3": {"Vzz_1e21_V_per_m2": null}, "Bi": {"Vzz_1e21_V_per_m2": -15.2, "asymmetry": 0.0, "Vzz_axis": "along c (towards a neighbouring Pt)", "isotope": "209Bi", "quadrupole_coupling_size_MHz": 155, "highest_NQR_line_MHz": 25.8}, "As": {"Vzz_1e21_V_per_m2": -9.1, "asymmetry": 0.0, "isotope": "75As", "quadrupole_coupling_size_MHz": 68.5, "highest_NQR_line_MHz": 34.2}}}, "structure": {"cell": {"a": 3.946, "c": 30.204}, "sites": [["Pd", "2a", 0, 0, 0], ["Pt", "2b", 0, 0, 0.5], ["Pt", "4e", 0, 0, 0.3038], ["Pt", "8g", 0, 0.5, 0.0673], ["Bi", "4e", 0, 0, 0.2111], ["As", "4e", 0, 0, 0.3841]], "relaxed_in": "r²SCAN", "starting_structure": "a calculated one from the Alexandria database"}, "ground_state": {"method": "r²SCAN", "program": "dft", "energy_above_hull_meV_per_atom": 10, "magnetic_order": "none"}, "notes_on_the_results": {"notes": ["In 10²¹ V/m², Vzz comes out as −4.9 (asymmetry 0.00) at Pd, −2.03 (asymmetry 0.00) at Pt1, −26.6 (asymmetry 0.00) at Pt2 and +6.65 (asymmetry 0.20) at Pt3. That isn't given as a value, since it's what is left of large parts that cancel, on which our codes have disagreed.", "At Bi, a coarser mesh of k-points changes the gradient by 19%.", "By Löwdin's projections, Bi's p orbital along the axis of Vzz holds 1.04 electrons, and the two across it 1.01 each on average. These counts move charge from anions to cations, so they compare only between sites with like neighbours, and to about 0.03 electron. In our tests an imbalance of under 0.2 electron followed the gradient poorly.", "At As, a coarser mesh of k-points may change the gradient by up to a quarter, or by 0.04 × 10²¹ V/m² where it is small."]}, "run_times": {"this_property": ["r²SCAN single point with electric field gradients (12 atoms, 1,024 k-points, 800 eV cutoff): 32 s on 16 vCPUs (AMD EPYC).", "r²SCAN single point with electric field gradients (12 atoms, 400 k-points, 800 eV cutoff): 59 s on 4 vCPUs (AMD EPYC).", "r²SCAN single point (12 atoms, 400 k-points): 37 s on 4 vCPUs (AMD EPYC).", "Together these used 15 vCPU-minutes."]}}